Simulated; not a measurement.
{"formula": "EuPaN2", "space_group": "R-3m", "property": "relaxed structure and formation energy", "method": {"name": "r²SCAN", "program": "dft", "known_error": "On compounds of Pa to Cm in our tests, with or without rVV10, it missed over 50 measured formation enthalpies by 0.07 to 0.08 eV per atom and 147 volumes by 2.2% on average. Its competing phases and elements may have used any of our builds. Put on one zero, their energies agreed within 0.13 meV per atom in nine of ten, but about one magnetic run in fifty ended in another state."}, "notes": ["A learned potential took the relaxation's first steps, and DFT finished it. No distortion of lower symmetry was looked for, except any that an order of spins or orbitals brings, so the crystal may be unstable against one.", "The values with spin–orbit coupling rest on a further run, with no atom moved and the spins started along c. All the others leave it out. With Pa to Cm we haven't tested the coupling's effect on the formation energy against measurement, and it can differ much between functionals and between programs.", "The hull is built from a list of measured and predicted phases of these elements, in the same method. Most of those were relaxed by a learned potential and then loosely by DFT, which in a few left the potential's cell as it was.", "In our tests the cohesive energies of Th to Cm missed by up to 1 eV per atom.", "Our list of phases has no other structure of this formula, so none was compared.", "Few compounds of Pa have been made, so a missing competing phase is likelier than usual.", "r²SCAN can make the volume of a compound of divalent Eu 5% too small.", "Protactinium has no stable isotope, so this crystal is radioactive.", "r²SCAN can choose the wrong magnetic order in a metal."], "caution": "Some of these results are doubtful; see the notes after them.", "structure": {"cell": {"a": 3.579, "c": 17.448}, "sites": [["Eu", "3a", 0, 0, 0], ["Pa", "3b", 0, 0, 0.5], ["N", "6c", 0, 0, 0.2332]], "relaxed_in": "r²SCAN", "before_relaxation": {"source": "a calculated one from the Alexandria database", "space_group": "R-3m", "cell": {"a": 3.587, "c": 17.508}, "sites": [["Eu", "3a", 0, 0, 0], ["Pa", "3b", 0, 0, 0.5], ["N", "6c", 0, 0, 0.2339]]}}, "values": {"formation_energy_eV_per_atom": -1.678, "energy_above_hull_meV_per_atom": 0, "cohesive_energy_eV_per_atom": 6.21, "band_gap_eV": 0.0, "states_at_fermi_level_per_eV_per_atom": 0.33, "unenhanced_sommerfeld_coefficient_mJ_per_K2_per_mol_of_atoms": 0.77, "density_g_per_cm3": 10.58, "volume_Å3_per_atom": 16.13, "magnetic_order": "antiferromagnetic", "kind_of_order_is_decided_in_this_method": true, "net_moment_μB_per_formula_unit": 0.0, "formation_energy_with_spin_orbit_eV_per_atom": -1.703, "band_gap_with_spin_orbit_eV": 0.0, "states_at_fermi_level_with_spin_orbit_per_eV_per_atom": 0.39, "dimensions_of_bonding": 3, "is_polar": false, "nearest_neighbours_Å": {"Pa–N": 2.37, "Eu–N": 2.71}, "neighbours": {"Eu": "6 N at 2.71 Å, 6 Pa at 3.57 Å and 6 Eu at 3.58 Å [EuN₆ octahedron, angles 83 to 97°]", "Pa": "6 N at 2.37 Å, 6 Eu at 3.57 Å and 6 Pa at 3.58 Å [PaN₆ octahedron, angles 82 to 98°]", "N": "3 Pa at 2.37 Å and 3 Eu at 2.71 Å"}, "lowest_mixture_of_other_formulas": [{"formula": "Eu2PaN3", "space_group": "Fddd", "share_of_atoms": 0.75, "formation_energy_eV_per_atom": -1.626, "structure_is_by_analogy": true}, {"formula": "PaN", "space_group": "Fm-3m", "share_of_atoms": 0.25, "formation_energy_eV_per_atom": -1.785, "structure_is_from": "the Materials Project"}], "energy_above_that_mixture_meV_per_atom": -12}, "notes_on_the_results": {"notes": ["The states at the Fermi level are averaged over about 0.1 eV. Its bands overlap so little that this average may be what gives it most of them, so they and the Sommerfeld coefficient are only rough.", "Through its 6 N, Eu shares edges with 6 Eu and 6 Pa, and corners with 6 Pa. Through its 6 N, Pa shares edges with 6 Eu and 6 Pa, and corners with 6 Eu.", "The formation energy is relative to distorted bcc Eu (antiferromagnetic in r²SCAN), tetragonal Pa and N₂ molecules.", "The relaxed crystal is itself among the listed phases, one from Alexandria.", "It has no gap, as the valence and conduction bands overlap, by at least 0.14 eV. r²SCAN puts europium's filled 4f states too high, which often closes a gap. In that functional the crystal's electrons nearly fill whole bands, so the real one may well be a semiconductor. DFT can miss strong correlation in the 5f bands of protactinium, so the real states at the Fermi level may be quite different."]}, "run_times": {"relaxation_and_ground_state": ["The learned potential PET-OMat, first guess at the structure, which DFT may not use (4 atoms): 8 s on 4 vCPUs (Intel Xeon).", "r²SCAN single point, 13 runs (spin-polarised): from 8 s (4 atoms, 196 k-points, light settings) to 28 s (8 atoms, 256 k-points, light settings) on 4 vCPUs (Intel Xeon), summing to 3.4 min.", "r²SCAN single point, 4 runs (spin-polarised): from 22 s (8 atoms, 784 k-points) to 35 s (16 atoms, 128 k-points, light settings) on 16 vCPUs (Intel Xeon), summing to 1.9 min.", "r²SCAN relaxation, 3 runs (spin-polarised): from 7 s (8 atoms, 432 k-points, 6 steps) to 44 s (4 atoms, 4,000 k-points, 5 steps) on 16 vCPUs, summing to 68 s.", "r²SCAN single point with band energies (8 atoms, 784 k-points, bands at 184 k-points, spin-polarised): 9 s on 16 vCPUs (AMD EPYC).", "r²SCAN single point with density of states (8 atoms, 128 k-points, 1,024-point k-mesh for the density of states, spin-polarised): 13 s on 16 vCPUs (Intel Xeon).", "r²SCAN+SOC single point with density of states (8 atoms, 128 k-points, 1,024-point k-mesh for the density of states): 30 s on 16 vCPUs (Intel Xeon).", "Together these used 76 vCPU-minutes."]}}